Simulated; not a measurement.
{"title": "NF₃ breaking the Si–Si back bond of (*Si)₃SiF, on Si(111), with one F on each top Si atom", "sort": "cleavage of a back bond", "process": "chemical etching, by neutral molecules or atoms in a vacuum, with no ions, light or solvent", "equation": "(*Si)₃SiF + NF₃(g) → (*Si)₂SiF₂ + *Si(NF₂)", "notation": "A star marks an atom that is bound to the rest of the solid, a dot a dangling bond, and (g) one molecule or atom in the gas.", "surface": "Si(111), with one F on each top Si atom.", "molecules": ["NF₃, nitrogen trifluoride"], "series": [{"series": "A molecule breaks one of a surface atom's bonds (the proton's relay: none; the surface: Si(111), with one F on each top Si atom; the site: 1; the bond: to *Si (a back bond); the atom's end groups: F; the atom's bonds to the solid: 3)", "what_changes": "the etchant", "here": "NF₃"}, {"series": "A molecule breaks one of a surface atom's bonds (the etchant: NF₃; the proton's relay: none; the atom's end groups: F; the atom's bonds to the solid: 3; the kind of bond: one to the solid)", "what_changes": "the surface and its site, and where an atom has unlike bonds the one that breaks", "here": "Si(111), with one F on each top Si atom; site 1; (*Si)₃SiF; bond to *Si (a back bond)"}], "method": {"slab": "The slab was cut from the bulk crystal, with 3 bilayers and an H-capped back. The lowest bilayer and its H are held. For this record DFT relaxed all but the 27 held atoms of the slab's 72 (Si₅₄H₉F₉), in a periodic cell of 11.53 by 11.53 Å at 120° (1.15 nm²) that is 25 Å high.", "dft": "Plane-wave PAW DFT, with a cutoff of 570 eV (around which the plane waves fade out), a 2×2 mesh of k-points shifted from Γ by 0.5 and 0.5 of a step, Gaussian smearing of 0.01 eV and a dipole correction. Each gas is one molecule in a box, at the same cutoff. Structures were converged on r²SCAN+rVV10's own forces, to 0.03 eV/Å unless a doubt says otherwise, by our optimiser, in which a learned potential only chooses the next point. Each energy is then a single point with a search for lower electronic states, magnetic ones included. The values in HSE06-D3(BJ), rev-vdW-DF2 and RPBE are such single points on r²SCAN+rVV10's structures, and not those methods' own minima or saddles. RPBE has no dispersion term, so can put a state that dispersion binds, as it does a large adsorbed molecule, far too high.", "search": "Paths were searched with the potential PET-MAD (PET-MAD-S 1.6, learned from r²SCAN without spin), with D3(BJ) added. From 3 choices of reacting atoms it relaxed 101 poses with the bonds half made, tried to climb from 8 of them to saddles, and drove the bonds from 26 other starts, and found 2 paths, repeats included. 2 of the lowest paths were then tried in DFT. The record gives one that runs downhill from the gas if there is one, and otherwise the lowest, preferring those without side reactions. Each saddle has a negative curvature in DFT, and was followed down on both sides. A lower path, or another reaction altogether, may exist. Any barrier between the gas and the path's start wasn't searched for in DFT. Beside those counts, a second search from 27 new starts, with another learned potential, offered DFT one further path. The path that is given came from it. Paths that begin after some other reaction were refused. That was so for 14 of the first search's tries, so another reaction may come first. The lowest product was also sought by a second search, from new starts.", "clusters": "A value “on a cluster” is the slab's in HSE06-D3(BJ), plus the named method's less HSE06-D3(BJ)'s on H21F4NSi13, which is cut from each structure around the reacting atoms, with H on its 21 cut bonds. A gas is its own cluster. Those runs are the DFT code's, all-electron and scalar-relativistic, with the functionals in x2c-TZVPPall with added diffuse functions, and with no counterpoise correction. Whatever the cluster leaves out, such as most of a molecule's binding by dispersion, stays the hybrid's. As a test of the cut, the change from r²SCAN+rVV10 to HSE06-D3(BJ) in the reaction energy differs by 0.14 eV between cluster and slab, or 19% of that value. The lowest product has a cluster of its own, around its reacting atoms and any other changed bonds, which is cut from the surface before the step too. No test of that cut is given.", "zero_point_terms": "They are harmonic, from the vibrations of 12 atoms at and around the reacting bonds, with all the others held.", "warnings": "The optimiser's points go through the program's interface for dynamics, which can warn of a trajectory's energy whenever the search jumps to an unrelated structure. A real change of electronic state at a given structure shows against its single point, and is then listed as a doubt."}, "known_errors": ["Where 17 saddles from the same search were set against experiments, mostly for small molecules on silicon and metals, r²SCAN+rVV10's energy from the gas was off by 0.38 eV on average (70% of their mean size), and too low in 16. Against seven measured activation energies of eliminations from silanes, halodisilanes and germanes in the gas, r²SCAN+rVV10 with zero-point terms was off by 0.18 eV on average (8%), and missed our mark on the changes between like reactions (0.28 eV off, or about 100% of their mean size). On those molecules ωB97M-V (7%) and CCSD(T) (5%) met our marks. The highest step of one atom's removal didn't predict the measured activation energies of eight whole etches of Si and SiO₂, and missed our mark. Three of those, all by halogens or their atoms, had a stage for which no path to a stable product was found, and the other five were off by 0.8 eV on average (about 80%).", "In a random 44 steps with a whole barrier, a harder search from another seed moved that by a mean 0.04 eV (3%), and lowered no highest saddle by over 0.05 eV, but in two it found only a barrier 0.3 or 0.5 eV (5 or 48%) higher. Of eight with a partial or stray path, it lowered one by 1.05 eV (75% of those barriers' mean). Of 11 with no barrier, it gave a saddle in one. ", "Energies are electronic ones, extrapolated to no smearing, with no zero-point, thermal or entropy terms and no spin–orbit coupling. They hold for this slab and coverage, and the slab's size wasn't varied for this case."], "doubts": ["In this step both of the molecule's halves form new bonds. A step in which one atom is taken and the rest escapes as a radical wasn't searched, and may be easier.", "The full, ordered layer is an idealised ending.", "Some of these results are doubtful; see the notes after them."], "reacting_bonds": {"mechanism_searched": "The reacting Si atom gains F, and the Si atom from which it parts gains NF₂.", "site_and_mechanism": "directly", "bonds_to_form": ["Si46–F74", "Si43–N73"], "bonds_to_break": ["F74–N73", "Si46–Si43"]}, "outcome": "Two saddles were found on the path.", "values": [{"quantity": "barrier, for a part of the step", "definition": "The energy of saddle 2 less that of intermediate 1. It's the path's largest rise from a minimum to a later saddle.", "eV": null, "withheld_because": ["The single point of saddle 2, whose energy is the one used, lies 0.72 eV below the run that made its structure, so the two are probably in different electronic states."]}, {"quantity": "saddle's energy from the gas, for a part of the step", "definition": "The energy of saddle 1 less that of the reactants apart. It's negative where the saddle lies below the gas's level.", "eV": {"r²SCAN+rVV10": 0.43, "HSE06-D3(BJ)": 0.96, "rev-vdW-DF2": 0.4, "RPBE": 0.99, "ωB97M-V on a cluster": 1.06}, "agreement": "The slab's 3 methods with dispersion agree on the sign, and span 0.56 eV, or 130% of r²SCAN+rVV10's value. RPBE, without dispersion, has the same sign as r²SCAN+rVV10.", "zero_point_term_to_add_eV": {"r²SCAN+rVV10": -0.02}}, {"quantity": "reverse barrier, for a part of the step", "definition": "The energy of saddle 1 less that of intermediate 1. It's the largest such rise on the way back from the path's end.", "eV": {"r²SCAN+rVV10": 1.52, "HSE06-D3(BJ)": 1.64, "rev-vdW-DF2": 1.27, "RPBE": 1.46, "ωB97M-V on a cluster": null}, "agreement": "The slab's 3 methods with dispersion span 0.37 eV, or 24% of r²SCAN+rVV10's value.", "zero_point_term_to_add_eV": {"r²SCAN+rVV10": 0.02}}, {"quantity": "largest rise, for a part of the step", "definition": "Each method's own largest rise from one state to a later one, between the reactants and the products, among the states that it calculated. In r²SCAN+rVV10 it's from intermediate 1 to saddle 2.", "eV": null, "withheld_because": ["The single point of saddle 2, whose energy is the one used, lies 0.72 eV below the run that made its structure, so the two are probably in different electronic states."]}, {"quantity": "adsorption energy", "definition": "The energy of the adsorbed complex less that of the reactants apart. It's negative where the gas binds, before it reacts. Only places near the reacting sites were searched.", "eV": {"r²SCAN+rVV10": -0.19, "HSE06-D3(BJ)": -0.1, "rev-vdW-DF2": -0.12, "RPBE": 0.18, "ωB97M-V on a cluster": -0.12}, "agreement": "The slab's 3 methods with dispersion agree on the sign, and span 0.09 eV, or 47% of r²SCAN+rVV10's value. RPBE, without dispersion, has the opposite sign to r²SCAN+rVV10.", "zero_point_term_to_add_eV": {"r²SCAN+rVV10": 0.02}}, {"quantity": "reaction energy, with further reactions", "definition": "The energy of the path's end less that of the reactants apart. It's negative where the step releases energy. The product is the minimum in which this path ends, and may not be the lowest. It isn't that of the equation as written, since other bonds have changed too (in the path's end, Si28–Si43 parted).", "eV": {"r²SCAN+rVV10": -0.71, "HSE06-D3(BJ)": -0.37, "rev-vdW-DF2": -0.55, "RPBE": 0.34, "ωB97M-V on a cluster": -0.85}, "agreement": "The slab's 3 methods with dispersion agree on the sign, and span 0.34 eV, or 48% of r²SCAN+rVV10's value. RPBE, without dispersion, has the opposite sign to r²SCAN+rVV10.", "zero_point_term_to_add_eV": {"r²SCAN+rVV10": 0.0}}, {"quantity": "reaction energy to the lowest product found", "definition": "The same equation's energy, to the lowest product of a separate search over sites and conformers, which a learned potential proposed and DFT relaxed. No path to that product was calculated. This case's series take this value. Its route or site: directly. In it Si37 is bonded to N73, Si49, Si50 and Si31; Si46 is bonded to F64, F74, N73, Si43 and Si45; N73 is bonded to F76, F75, Si46 and Si37; F74 is bonded to Si46.", "eV": {"r²SCAN+rVV10": -1.39, "HSE06-D3(BJ)": -0.86, "rev-vdW-DF2": -1.11, "RPBE": 0.08, "ωB97M-V on a cluster": -1.2}, "agreement": "The slab's 3 methods with dispersion agree on the sign, and span 0.53 eV, or 38% of r²SCAN+rVV10's value. RPBE, without dispersion, has the opposite sign to r²SCAN+rVV10."}], "notes": ["Where two minima follow each other on the path, the saddle between them wasn't located. They can differ in conformation or in bonding.", "No rate is given, since the barrier or the vibrations that were calculated don't support one.", "HSE06-D3(BJ)'s values, and those on a cluster that build on them, are less sure, since the program warned of intermediate 1 (dispersion reference change).", "ωB97M-V on a cluster gave no energy for intermediate 1 and saddle 2. A closed shell or a doublet on the cluster can't stand for the slab's spin."], "states": {"about": "All of these are r²SCAN+rVV10's, unless a key names another method. An atom's number is its place in the cell, and a bonded neighbour is any atom within about 1.3 times the sum of the covalent radii, which at a saddle can be a mere contact. Energies count from the surface before the step, with any arriving gas far away. An imaginary wavenumber is from DFT's curvature along a direction that the optimiser's model gave, so its size is a lower limit. Bader's charges are left out where their basins were doubtful, and on a slab with covalent bonds between like atoms, where their signs can mislead. Löwdin's are on another scale, and are too positive by the electrons that their orbitals miss, as their mean shows. Atoms' moments are Hirshfeld's. A slab's gap and edges are those of the whole thin slab at its k-points, surface states and underside included, so they aren't the material's own. Those points omit Γ, so they can overstate even the slab's gap, and serve only to compare states. Where a molecule has no bound empty level, its LUMO is a state of its box. The dipole is the whole cell's, and is positive where its positive end is on top.", "in_order": [{"state": "the surface before the step", "is": "a minimum", "lengths_Å": {"Si46–Si43": 2.35}, "bonded_neighbours_Å": {"Si43": "Si47 2.34, Si52 2.34, Si46 2.35, Si28 2.36", "Si46": "F64 1.60, Si37 2.34, Si45 2.34, Si43 2.35"}, "loewdin_charges_e": {"Si43": -0.1, "Si46": 0.73, "mean of all atoms": 0.05}, "gap_eV": {"r²SCAN+rVV10": 1.29, "HSE06-D3(BJ)": 1.73}, "band_edges_from_the_vacuum_eV": {"r²SCAN+rVV10": {"highest_filled": -6.8, "lowest_empty": -5.51}, "HSE06-D3(BJ)": {"highest_filled": -7.18, "lowest_empty": -5.45}}, "dipole_e_Å": -1.21}, {"state": "the arriving gas", "is": "a molecule of NF₃", "lengths_Å": {"F74–N73": 1.38}, "bonded_neighbours_Å": {"N73": "F75 1.38, F76 1.38, F74 1.38", "F74": "N73 1.38"}, "loewdin_charges_e": {"N73": 0.61, "F74": -0.14, "mean of all atoms": 0.04}, "homo_lumo_gap_eV": {"r²SCAN+rVV10": 8.08, "HSE06-D3(BJ)": 9.71}}, {"state": "the adsorbed complex", "is": "a minimum off the path, the lowest that was found with the gas whole, which may lie at another site", "energy_eV": -0.19, "lengths_Å": {"F74–N73": 1.38, "N73–F64": 2.81, "N73–F68": 2.81}, "bonded_neighbours_Å": {"F64": "Si46 1.60", "F68": "Si50 1.60", "N73": "F76 1.38, F75 1.38, F74 1.38", "F74": "N73 1.38"}, "loewdin_charges_e": {"F64": -0.46, "F68": -0.46, "N73": 0.59, "F74": -0.14, "mean of all atoms": 0.05}, "gap_eV": {"r²SCAN+rVV10": 1.29, "HSE06-D3(BJ)": 1.73}, "dipole_e_Å": -1.23}, {"state": "the path's start", "is": "a minimum", "energy_eV": -0.16, "lengths_Å": {"Si46–F74": 4.08, "Si43–N73": 5.66, "F74–N73": 1.38, "Si46–Si43": 2.35}}, {"state": "saddle 1", "is": "a saddle", "energy_eV": 0.43, "lengths_Å": {"Si46–F74": 2.14, "Si43–N73": 4.29, "F74–N73": 1.77, "Si46–Si43": 2.35}, "angles_deg": {"N73–F74–Si46": 129, "Si43–Si46–F74": 87, "F74–N73–Si43": 38, "Si46–Si43–N73": 55}, "imaginary_wavenumber_per_cm": 405, "bonded_neighbours_Å": {"Si43": "Si47 2.34, Si52 2.35, Si46 2.35, Si28 2.37", "Si46": "F64 1.62, F74 2.14, Si43 2.35, Si37 2.39, Si45 2.39", "N73": "F76 1.33, F75 1.33", "F74": "Si46 2.14"}, "loewdin_charges_e": {"Si43": -0.09, "Si46": 0.81, "N73": 0.56, "F74": -0.36, "mean of all atoms": 0.05}, "moments_muB": {"cell": 0.0, "N73": 0.15}, "gap_eV": {"r²SCAN+rVV10": 0.17, "HSE06-D3(BJ)": 0.67}, "dipole_e_Å": -0.81}, {"state": "intermediate 1", "is": "a minimum", "energy_eV": -1.09, "lengths_Å": {"Si46–F74": 1.62, "Si43–N73": 5.47, "F74–N73": 3.0, "Si46–Si43": 2.35}, "bonded_neighbours_Å": {"Si43": "Si47 2.34, Si46 2.35, Si28 2.36, Si52 2.37", "Si46": "F64 1.61, F74 1.62, Si43 2.35, Si45 2.38, Si37 2.84", "N73": "F75 1.35, F76 1.36", "F74": "Si46 1.62"}, "loewdin_charges_e": {"Si43": -0.13, "Si46": 1.14, "N73": 0.37, "F74": -0.48, "mean of all atoms": 0.05}, "moments_muB": {"cell": 1.0, "N73": 0.73, "F75": 0.13, "F76": 0.13}, "gap_eV": {"r²SCAN+rVV10": 0.0, "HSE06-D3(BJ)": 0.0}, "dipole_e_Å": -1.26}, {"state": "intermediate 2", "is": "a minimum", "energy_eV": -1.04, "lengths_Å": {"Si46–F74": 1.6, "Si43–N73": 4.73, "F74–N73": 2.95, "Si46–Si43": 3.08}}, {"state": "saddle 2", "is": "a saddle", "lengths_Å": {"Si46–F74": 1.59, "Si43–N73": 2.97, "F74–N73": 2.53, "Si46–Si43": 3.2}, "angles_deg": {"N73–F74–Si46": 124, "Si43–Si46–F74": 71, "F74–N73–Si43": 67, "Si46–Si43–N73": 73}, "imaginary_wavenumber_per_cm": 65, "bonded_neighbours_Å": {"Si43": "Si47 2.32, Si52 2.33, Si28 2.41", "Si46": "F74 1.59, F64 1.61, Si45 2.31, Si37 2.39", "N73": "F76 1.34, F75 1.37", "F74": "Si46 1.59"}, "loewdin_charges_e": {"Si43": -0.04, "Si46": 1.17, "N73": 0.35, "F74": -0.45, "mean of all atoms": 0.05}, "moments_muB": {"cell": 0.0, "N73": -0.7, "Si43": 0.42, "F76": -0.14, "F75": -0.12}, "gap_eV": {"r²SCAN+rVV10": 0.74, "HSE06-D3(BJ)": 1.07}, "dipole_e_Å": -1.13}, {"state": "the path's end", "is": "a minimum", "energy_eV": -0.71, "lengths_Å": {"Si46–F74": 1.73, "Si43–N73": 1.83, "F74–N73": 2.59, "Si46–Si43": 3.43}, "bonded_neighbours_Å": {"Si43": "F74 1.76, N73 1.83, Si47 2.34, Si52 2.34", "Si46": "F64 1.58, F74 1.73, Si37 2.30, Si45 2.30", "N73": "F76 1.42, F75 1.42, Si43 1.83", "F74": "Si46 1.73, Si43 1.76"}, "loewdin_charges_e": {"Si43": 0.78, "Si46": 1.12, "N73": 0.08, "F74": -0.39, "mean of all atoms": 0.05}, "gap_eV": {"r²SCAN+rVV10": 1.31, "HSE06-D3(BJ)": 1.74}, "dipole_e_Å": -1.15, "other_bonds_since_the_reactants": "Si43–F74 formed, and Si28–Si43 parted"}]}, "structures": {"about": "Positions in Å of the reacting groups and the atoms that hold them, with the vacuum along +z. The minima and saddles are r²SCAN+rVV10's. The slab is periodic in its plane, so two bonded atoms may be printed a cell apart.", "the path's start": "Si28 1.92 5.55 11.41; Si37 5.76 5.55 13.77; Si43 1.92 5.55 13.77; Si45 3.85 2.22 13.77; Si46 3.84 4.44 14.53; Si47 1.92 7.77 14.53; Si52 -0.01 4.46 14.53; F64 3.85 4.44 16.13; N73 0.75 3.01 18.70; F74 1.84 3.33 17.91; F75 1.28 2.07 19.55; F76 0.00 2.22 17.84", "saddle 1": "Si28 1.93 5.55 11.44; Si37 5.72 5.50 13.71; Si43 1.92 5.55 13.81; Si45 3.83 2.22 13.85; Si46 3.81 4.46 14.69; Si47 1.91 7.78 14.53; Si52 -0.03 4.45 14.52; F64 4.32 4.90 16.15; N73 2.09 3.74 17.69; F74 2.46 3.42 15.98; F75 3.19 3.22 18.22; F76 1.18 2.80 17.90", "saddle 2": "Si28 1.95 5.56 11.55; Si37 5.68 5.55 13.87; Si43 1.88 5.66 13.96; Si45 3.87 2.09 13.71; Si46 4.35 3.93 15.02; Si47 1.92 7.92 14.49; Si52 -0.03 4.46 14.54; F64 5.55 3.49 16.01; N73 1.98 5.99 16.91; F74 3.19 3.91 16.11; F75 3.24 6.42 17.20; F76 1.74 5.07 17.86", "the path's end": "Si28 1.90 5.56 11.76; Si37 5.86 5.58 13.69; Si43 1.50 5.79 15.22; Si45 3.87 2.12 13.69; Si46 4.44 4.09 14.71; Si47 1.89 8.04 14.73; Si52 -0.26 4.33 14.73; F64 4.99 3.78 16.17; N73 1.42 5.85 17.05; F74 3.02 4.89 15.25; F75 2.65 6.40 17.46; F76 1.53 4.50 17.47"}, "notes_on_the_results": {"doubts": ["Si46–Si43 parted between intermediate 1 and intermediate 2, where no saddle was located, so the saddles given are those of other parts of the step.", "By the path's end, Si28–Si43 parted too. The equation doesn't show that, and the energies include it.", "A lower electronic state turned up at intermediate 1 and intermediate 2, and was relaxed there. The path itself was followed in a higher one.", "In intermediate 1 the total moment doesn't fit the number of electrons, since levels are partly filled over the k-points. That is no true spin state of one reacting site.", "In the path's end F74 bridges Si43 and Si46, which the equation doesn't show.", "The single point of saddle 1 has a force of 0.33 eV/Å, where the run that made its structure had 0.03. That run had no spin, and the single point has moments."]}, "run_times": ["search for the step's paths with the learned potential PET-MAD and D3(BJ) (76 atoms): 3,911 s on 16 vCPUs (Intel Xeon).", "starts for a second search with the learned potential PET-MAD and D3(BJ) (76 atoms): 153 s on 8 vCPUs (Intel Xeon).", "searches for saddles and their ends with a learned potential, and not DFT (76 atoms): 37 s on one shared H100.", "single points on a second search's paths with the learned potential PET-MAD and D3(BJ) (76 atoms): 34 s on 4 vCPUs (AMD EPYC).", "r²SCAN+rVV10 relaxation, with the learned potential PET-MAD choosing the steps, 9 runs (72 to 76 atoms): 37 to 504 s each on 16 vCPUs (AMD EPYC, Intel Xeon, Intel Xeon Platinum 8375C, Intel Xeon Platinum 8488C).", "r²SCAN+rVV10 single point, with a search for lower electronic states, 15 runs (72 to 76 atoms): 61 to 554 s each on 16 vCPUs (AMD EPYC, Intel Xeon, Intel Xeon 6975P-C).", "r²SCAN+rVV10 relaxation of a molecule in the DFT code, with the learned potential PET-MAD choosing the steps (4 atoms): 17 s on 8 vCPUs (AMD EPYC).", "r²SCAN+rVV10 single point of a molecule in the DFT code, with a search for lower electronic states (4 atoms): 14 s on 8 vCPUs (AMD EPYC).", "r²SCAN+rVV10 search for saddles and their ends in the DFT code, with the learned potential PET-MAD choosing the steps, 2 runs (76 atoms): 3,465 to 26,409 s each on 16 vCPUs (AMD EPYC 9755, Intel Xeon).", "search for the lowest product with the learned potential PET-MAD and D3(BJ) (76 atoms): 324 s on 16 vCPUs (AMD EPYC).", "first guesses at the step's saddles with the learned potential PET-MAD and D3(BJ) (76 atoms): 210 s on 16 vCPUs (AMD EPYC).", "relaxations with a learned potential, and not DFT (76 atoms): 31 s on one shared H100.", "checks of the proposed structures with the learned potential PET-MAD and D3(BJ) (76 atoms): 26 s on 8 vCPUs (AMD EPYC).", "rev-vdW-DF2 single point, with a search for lower electronic states, 2 runs (72 to 76 atoms): 35 to 82 s each on 16 vCPUs (AMD EPYC, Intel Xeon).", "RPBE single point, with a search for lower electronic states, 2 runs (72 to 76 atoms): 26 to 39 s each on 16 vCPUs (AMD EPYC).", "HSE06-D3(BJ) single point, with a search for lower electronic states (76 atoms): 19 s on one H100.", "ωB97M-V single point, with a search for lower electronic states (76 atoms): 44 s on one H100.", "rev-vdW-DF2 single point of a molecule in the DFT code, with a search for lower electronic states (4 atoms): 11 s on 8 vCPUs (AMD EPYC).", "RPBE single point of a molecule in the DFT code, with a search for lower electronic states (4 atoms): 6 s on 8 vCPUs (AMD EPYC).", "HSE06-D3(BJ) single point of a molecule in the DFT code, with a search for lower electronic states (4 atoms): 12 s on 8 vCPUs (AMD EPYC).", "HSE06-D3(BJ) single point, with a search for lower electronic states (72 atoms): 16 s on one H200.", "rev-vdW-DF2 single points on 5 structures in the DFT code, with a search for lower electronic states (76 atoms): 561 s on 16 vCPUs (AMD EPYC).", "RPBE single points on 5 structures in the DFT code, with a search for lower electronic states (76 atoms): 385 s on 16 vCPUs (AMD EPYC).", "HSE06-D3(BJ) single points on 5 structures in the DFT code, with a search for lower electronic states (76 atoms): 77 s on one H100.", "r²SCAN+rVV10 force constants by finite differences in the DFT code, 6 runs (72 to 76 atoms): 443 to 3,653 s each on 16 vCPUs (AMD EPYC, Intel Xeon).", "r²SCAN+rVV10 force constants by finite differences in the DFT code (4 atoms): 47 s on 8 vCPUs (AMD EPYC).", "single points of a molecule or a capped cluster in HSE06-D3(BJ), ωB97M-V, r²SCAN+rVV10, in a triple-zeta basis, in the DFT code, 4 runs (4 to 35 atoms): 4 to 76 s each on 8 vCPUs (AMD EPYC, AMD EPYC 9755).", "single points of a molecule or a capped cluster in HSE06-D3(BJ), ωB97M-V, r²SCAN+rVV10, in a triple-zeta basis, in the DFT code, 3 runs (39 atoms): 63 to 115 s each on 16 vCPUs (AMD EPYC, Intel Xeon)."]}